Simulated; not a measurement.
{"formula": "Cs2IBr", "space_group": "R-3m", "property": "orbital make-up of the electronic states", "method": {"name": "r²SCAN+rVV10, with Löwdin's projections of the states", "program": "our DFT code", "known_error": "In our tests on 61 crystals, our DFT code and VASP agreed within 0.05 eV on a centre and 1 point on a share nine times in ten, but another choice of orbitals often changes a share by 10 to 60% of itself, and typically moves a centre by 0.1 eV, or by 0.3 for an early metal's d and 0.7 for a metal's p."}, "notes": ["Our DFT code projects the states on free atoms' orbitals, made orthogonal by Löwdin's method, and our own script averages over energy, so counts and shares are approximate.", "A shell's centre is the mean energy of the middle 80% of its filled states, over all its element's atoms, and its marks are the means around their 10% and 90% points. Its count includes its share of the bonds, so a formally empty shell has one too.", "Energies are from the valence-band top, and states are counted down to −17 eV. A shell may have gaps between its marks, so its centre is a mean and needn't be a level. Weight in a distant band can pull a mark far out, and the centre too.", "The shares of the highest filled and the lowest empty state are means over any states that are degenerate with them. Those within 0.3 eV can differ, since a flatter band nearby can outweigh that state.", "The empty d shell of Cs isn't projected on, so the other atoms' shares take in part of that weight.", "These states are calculated without spin–orbit coupling, which would split Br 4p, Cs 5p and I 5p.", "The remaining notes are on the crystal's structure and ground state.", "The gap of a halide in r²SCAN+rVV10 is typically 25 to 35% too narrow, by our tests.", "With spin–orbit coupling a gap in r²SCAN+rVV10 is usually too narrow, so it needn't be nearer the real one than the gap without."], "caution": "Some of these results are doubtful; see the notes after them.", "structure": {"cell": {"a": 5.262, "c": 25.794}, "sites": [["Cs", "6c", 0, 0, 0.244], ["I", "3a", 0, 0, 0], ["Br", "3b", 0, 0, 0.5]], "relaxed_in": "r²SCAN+rVV10", "starting_structure": "a calculated one from the Alexandria database"}, "values": {"filled_shells": {"Cs 5p": {"electrons_per_atom": 6.0, "centre_eV": -6.76, "lower_mark_eV": -6.9, "upper_mark_eV": -6.7}, "I 5p": {"electrons_per_atom": 5.8, "centre_eV": -0.23, "lower_mark_eV": -0.6, "upper_mark_eV": -0.1}, "Br 4p": {"electrons_per_atom": 5.8, "centre_eV": -0.8, "lower_mark_eV": -1.0, "upper_mark_eV": -0.6}}, "shares_within_0.3_eV_of_the_valence_band_top_percent": {"I 5p": 90, "Br 4p": 6, "the rest": 4}, "shares_within_0.3_eV_of_the_conduction_band_bottom_percent": {"I 5p": 1, "Br 4p": 1, "the rest": 98}, "shares_of_the_highest_filled_state_percent": {"I 5p": 93, "Br 4p": 6, "the rest": 2}, "shares_of_the_lowest_empty_state_percent": {"the rest": 100}}, "ground_state": {"method": "r²SCAN+rVV10", "program": "our DFT code", "energy_above_hull_meV_per_atom": 45, "magnetic_order": "none"}, "notes_on_the_results": {"notes": ["The highest energy at which Cs 5p holds most of the states is −6.61 eV, and the next band begins 5.50 eV above that.", "The rest of the states lies in shells that aren't named, such as most elements' outer s, or in no orbital, as between the atoms. At the conduction-band bottom it is so large that the named shells are a poor description. Most metals' empty p shells aren't projected on, so their neighbours' counts and shares take in part of that weight."]}, "run_times": {"this_property": ["Our DFT code, r²SCAN+rVV10 single point with density of states (4 atoms, 6×6×6 k-mesh, 13×13×13 k-mesh for the density of states): 11 s on 16 vCPUs (Intel Xeon)."]}}